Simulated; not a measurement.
{"reaction": "SnMe3(OMe) → SnMe2(OMe) + Me", "what": "Loss of Me from methoxotrimethyltin as a radical, in the gas", "ligands": {"Me": "methyl", "OMe": "methoxo"}, "about": "Each species is calculated as one uncharged molecule in vacuum, in its lowest form found, whatever its form in a real solid, liquid or vapour. Molecules are chosen to fill series, and some have never been made.", "series": ["Loss of Me from MMe3(OMe) as a radical, in the gas", "Loss of X from Sn(OMe)X3 as a radical, in the gas", "Loss of Me from SnMe3Z as a radical, in the gas", "Loss of Me from SnMeₙ(OMe)₄₋ₙ as a radical, in the gas"], "method": {"program": "The DFT code, in Gaussian basis sets, with all electrons and scalar relativity (X2C).", "structures": "Shapes, conformers and spins were searched with the learned potential OrbMol-v2. The lowest few of each spin were then relaxed in PBE0-D3(BJ), which also gave the harmonic vibrations. That used x2c-TZVPPall on C and H, and the energies' basis on other atoms.", "energies": "Single points on those structures, each with a search for lower electronic states, in x2c-TZVPPall (quadruple zeta from K on) with added diffuse functions, and with no counterpoise correction. Open shells are unrestricted, and so is a singlet where that lowers it. Each species has the spin that is lowest in ωB97M-V, which is the main method. ωB97M(2) is a double hybrid.", "CCSD(T)": "On restricted Hartree–Fock orbitals, in x2c-TZVPPall, plus MP2's change on going to x2c-QZVPPall with added diffuse functions. Hf to Hg instead have cc-pwCVTZ-PP and cc-pwCVQZ-PP, with core potentials. The valence is correlated, with any shells just under it, and the rest is frozen. It isn't extrapolated to a complete basis.", "thermal_terms": "An ideal gas at 1 bar, of rigid rotors with PBE0-D3(BJ)'s unscaled harmonic vibrations. The entropy of modes under about 100 cm⁻¹ is damped by Grimme's formula. Only one conformer counts, so entropies and free energies of floppy molecules are rough. All the methods share these terms, and the spin–orbit shift.", "charges_and_bond_orders": "Intrinsic charges and spin populations come from the DFT code's own form of intrinsic atomic orbitals, and bond orders are Wiberg–Mayer indices in similar orbitals.", "spin_orbit_coupling": "Its shift is that of self-consistent two-component PBE0, in a triple-zeta basis with spin–orbit core potentials on heavy atoms. A light degenerate radical has its first-order lowering instead, and a free F, Cl or Br atom has its hydride's shift plus that lowering (an atom's from the DFT code's built-in PBE atom)."}, "check_against_measurements": "On 36 measured main-group bond enthalpies (nearly all to H, halogens or alkyls, and none of them to Ga or In), ωB97M-V is off by a mean of 10 kJ/mol (3.1%), and passes the marks that were set beforehand. Its changes between like molecules are 18% off, and 40 of the 40 clear ones have the right sign. The other methods' mean errors are PBE0-D3(BJ) 4.7% on 39, r²SCAN-D4 5.4% on 39, ωB97M(2) 3.3%, CCSD(T) 3.3% on 38. Cases that the two ωB97M functionals were probably fitted to don't count for those.", "check_of_the_search": "Of 139 random reactions that were searched again, with 2.5 times the effort and other random starts, 0 of 263 species and 2 of 32 saddles came out over 4 kJ/mol lower. The largest fall in a barrier was 41 kJ/mol (13%). The reaction enthalpies moved by a mean of 0.1 kJ/mol (0.04%). That leaves out 1 whose repeat hadn't ended.", "products_less_reactants": {"enthalpy_at_298_K_kJ_per_mol": {"ωB97M-V": 288.8, "PBE0-D3(BJ)": 278.3, "r²SCAN-D4": 257.3, "ωB97M(2)": 293.1, "CCSD(T)": 289.9}, "agreement": "The 5 values agree on its sign. They span 36 kJ/mol, or 12% of ωB97M-V's.", "its_parts_kJ_per_mol": {"ωB97M-V electronic energy": 303.2, "spin–orbit shift": -0.2, "PBE0-D3(BJ) zero-point energy": -18.2, "heating to 298 K": 4.0}, "PBE0-D3(BJ)_entropy_at_298_K_J_per_mol_K": 160, "ωB97M-V_Gibbs_energy_at_1_bar_kJ_per_mol": {"298 K": 241, "500 K": 207, "700 K": 174}, "D3(BJ)_dispersion's_part_of_PBE0's_value_kJ_per_mol": 7.4}, "the_broken_bond_in_PBE0-D3(BJ)": {"ligand": "Me", "distances_Å": {"Sn–C": 2.142}, "bond_order": 0.86, "relaxed_force_constant_N_per_m": 213, "ligand's_intrinsic_charge_e": -0.29, "ligand's_Bader_charge_e": -0.38, "electronic_energy_to_part_the_unrelaxed_fragments_kJ_per_mol": 327, "their_relaxation_afterwards_kJ_per_mol": {"the rest": -3, "the ligand": -32}}, "ceilings_on_the_rate": {"method": "A rough ceiling, as no path was searched: the equilibrium constant, times the rate at which the two products would rejoin if every collision of hard spheres 5 Å across did so, and at most kT/h. A barrier to rejoining, a change of spin or the need to line up makes the real rate lower, perhaps by powers of ten. It's the forward rate alone, in the high-pressure limit, so a small molecule at a reactor's pressure can be far slower, and a surface far faster. The rates aren't checked against measurements, and an error of 10 kJ/mol changes one 8-fold at 300 °C. The methods share their entropies, whose error can be tenfold too, and isn't in the spread.", "200 °C": {"log10_of_the_rate_per_s": {"ωB97M-V": -13.4, "PBE0-D3(BJ)": -12.2, "r²SCAN-D4": -9.9, "ωB97M(2)": -13.8, "CCSD(T)": -13.5}, "spread_across_methods_in_powers_of_ten": 4.0, "in_ωB97M-V": {"set_by": "the products' parting", "ΔH_kJ_per_mol": 289, "log10_of_the_prefactor_of_exp(−ΔH/RT)_per_s": 18.5}}, "300 °C": {"log10_of_the_rate_per_s": {"ωB97M-V": -7.8, "PBE0-D3(BJ)": -6.8, "r²SCAN-D4": -4.9, "ωB97M(2)": -8.2, "CCSD(T)": -7.9}, "spread_across_methods_in_powers_of_ten": 3.3, "in_ωB97M-V": {"set_by": "the products' parting", "ΔH_kJ_per_mol": 288, "log10_of_the_prefactor_of_exp(−ΔH/RT)_per_s": 18.5}}, "400 °C": {"log10_of_the_rate_per_s": {"ωB97M-V": -3.9, "PBE0-D3(BJ)": -3.1, "r²SCAN-D4": -1.4, "ωB97M(2)": -4.2, "CCSD(T)": -4.0}, "spread_across_methods_in_powers_of_ten": 2.8, "in_ωB97M-V": {"set_by": "the products' parting", "ΔH_kJ_per_mol": 288, "log10_of_the_prefactor_of_exp(−ΔH/RT)_per_s": 18.4}}}, "species": [{"species": "SnMe3(OMe)", "name": "methoxotrimethyltin", "formula": "C4H12OSn", "spin": "singlet", "starts_relaxed": {"by the learned potential": 24, "by DFT, until clearly higher": 2}, "in_PBE0-D3(BJ)": {"bonds_to_the_centre": [{"ligand": "Me", "count": 2, "distances_Å": {"Sn–C": 2.142}, "bond_order": 0.86, "relaxed_force_constant_N_per_m": 213, "ligand's_intrinsic_charge_e": -0.29}, {"ligand": "Me", "count": 1, "distances_Å": {"Sn–C": 2.131}, "bond_order": 0.88, "relaxed_force_constant_N_per_m": 223, "ligand's_intrinsic_charge_e": -0.27}, {"ligand": "OMe", "count": 1, "distances_Å": {"Sn–O": 1.986}, "bond_order": 0.69, "relaxed_force_constant_N_per_m": 294, "ligand's_intrinsic_charge_e": -0.52}], "angles_degrees": {"C–Sn–C": [112, 114], "C–Sn–O": [102, 107]}, "centre's_charge_e": {"intrinsic": 1.38, "Bader": 1.81}, "dipole_moment_D": 2.01, "highest_filled_level_eV": -7.0, "orbital_gap_eV": 6.55, "zero_point_energy_kJ_per_mol": 391.0, "entropy_at_298_K_J_per_mol_K": 450, "strongest_harmonic_infrared_bands_[cm⁻¹,km/mol]": [[540, 102], [781, 166], [1125, 192], [2963, 93], [3065, 78]], "atoms_Å": "Sn 0.000 0.000 0.000; C -1.888 -1.007 -0.114; H -1.854 -1.941 0.447; H -2.132 -1.232 -1.152; H -2.668 -0.372 0.304; C 0.554 0.592 1.971; H -0.239 1.202 2.402; H 1.469 1.180 1.929; H 0.719 -0.279 2.606; C 1.539 -1.040 -1.067; H 1.767 -1.987 -0.576; H 1.215 -1.246 -2.087; H 2.442 -0.431 -1.098; C -0.620 1.782 -2.255; O -0.238 1.749 -0.910; H 0.110 1.293 -2.917; H -1.597 1.309 -2.432; H -0.701 2.825 -2.575"}}, {"species": "SnMe2(OMe)", "name": "methoxodimethyltin", "formula": "C3H9OSn", "spin": "doublet", "⟨S²⟩_in_ωB97M-V": 0.753, "starts_relaxed": {"by the learned potential": 24, "by DFT, until clearly higher": 1}, "in_PBE0-D3(BJ)": {"bonds_to_the_centre": [{"ligand": "Me", "count": 1, "distances_Å": {"Sn–C": 2.157}, "bond_order": 0.91, "relaxed_force_constant_N_per_m": 191, "ligand's_intrinsic_charge_e": -0.25}, {"ligand": "Me", "count": 1, "distances_Å": {"Sn–C": 2.171}, "bond_order": 0.88, "relaxed_force_constant_N_per_m": 181, "ligand's_intrinsic_charge_e": -0.27}, {"ligand": "OMe", "count": 1, "distances_Å": {"Sn–O": 1.989}, "bond_order": 0.77, "relaxed_force_constant_N_per_m": 283, "ligand's_intrinsic_charge_e": -0.49}], "angles_degrees": {"C–Sn–C": [112], "C–Sn–O": [100, 105]}, "centre's_charge_e": {"intrinsic": 1.01, "Bader": 1.34}, "centre's_intrinsic_spin_population": 0.69, "dipole_moment_D": 1.63, "highest_filled_level_eV": -5.59, "orbital_gap_eV": 2.81, "zero_point_energy_kJ_per_mol": 294.6, "entropy_at_298_K_J_per_mol_K": 415, "strongest_harmonic_infrared_bands_[cm⁻¹,km/mol]": [[527, 69], [773, 40], [1121, 200], [2977, 102], [3027, 59]], "atoms_Å": "Sn 0.000 0.000 0.000; C 0.793 -1.089 -1.685; H 1.266 -0.397 -2.379; H -0.044 -1.585 -2.178; H 1.520 -1.830 -1.352; C -1.190 -1.275 1.292; H -0.564 -2.071 1.695; H -1.618 -0.703 2.113; H -1.989 -1.706 0.687; C -2.339 1.828 -0.246; O -1.330 1.147 -0.935; H -3.064 2.209 -0.972; H -1.952 2.689 0.315; H -2.884 1.186 0.460"}}, {"species": "Me", "name": "methyl radical", "formula": "CH3", "smiles": "[CH3]", "spin": "doublet", "⟨S²⟩_in_ωB97M-V": 0.753}], "run_times": ["search over shapes, conformers and spins, with the learned potential OrbMol-v2, 3 runs (4 to 18 atoms): 14 to 115 s each on 4 vCPUs (AMD EPYC).", "PBE0-D3(BJ) relaxations and vibrations, in the DFT code (18 atoms): 166 s on 8 vCPUs (AMD EPYC).", "single points in four functionals, with PBE0's charges and bond orders, in the DFT code (18 atoms): 79 s on 8 vCPUs (AMD EPYC).", "PBE0-D3(BJ) relaxations and vibrations, in the DFT code, 2 runs (4 to 14 atoms): 14 to 270 s each on 4 vCPUs (AMD EPYC, Intel Xeon).", "single points in four functionals, with PBE0's charges and bond orders, in the DFT code, 2 runs (4 to 14 atoms): 15 to 75 s each on 4 vCPUs (AMD EPYC).", "PBE0 single points without and with spin–orbit coupling, in the DFT code, 3 runs (4 to 18 atoms): 3 to 50 s each on 4 vCPUs (AMD EPYC).", "CCSD(T) in a triple-zeta basis, and MP2 in a quadruple-zeta one, in the DFT code, 2 runs (14 to 18 atoms): 185 to 283 s each on 16 vCPUs (AMD EPYC).", "CCSD(T) in a triple-zeta basis, and MP2 in a quadruple-zeta one, in the DFT code (4 atoms): 4 s on 4 vCPUs (AMD EPYC).", "PBE0-D3(BJ) single points of the two unrelaxed fragments, in the DFT code (14 atoms): 6 s on 4 vCPUs (AMD EPYC)."]}